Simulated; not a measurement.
{"material": "amorphous SiO₂/largely crystalline HfO₂ with an oxide layer of 75% Zr and 25% Ca", "family": "dipole layers between amorphous silica and largely crystalline hafnia", "design": {"dopant": "Zr", "codopant": "Ca", "share": 25}, "added_cations_1e14_per_cm2": {"Ca": 1.81, "Zr": 5.44}, "method": "Learned potentials made this structure. NEP89 quenched the two films, and PET-MAD relaxed them, and then, with every mass set to 25 u, melted the middle of the stack at 5000 K, held it at 3200 K for 4.5 ps, cooled it to 1400 K in 9 ps and then to 100 K, and relaxed it. r²SCAN at 500 eV (PAW, Γ point, dipole correction) then relaxed it for up to 12 steps, towards 0.12 eV/Å. Atoms tagged 0 stayed where the potentials put them, and those tagged 2 moved as one body. The undoped stacks' and crystalline oxides' values were calculated beforehand in the DFT code, with the same PAW files. A threshold shift is the vacuum step of a blank, which is the same stack with a layer of HfO₂, less this stack's.", "check_against_measurements": "This method missed its check: for six elements, differences between mean shifts were 0.32 V off, where 0.25 was allowed and predicting no change gives 0.44. That supports a large change's direction, and not its size. The other quantities are unchecked. No measured shift was compared for Ca. No measured shift was compared for Zr.", "limits": "There is no silicon channel, gate metal or fixed charge, and the layer was put at the interface by hand. The potentials have no explicit long-range electrostatics. PET-MAD's energies favour large dipoles more than r²SCAN's do, so it probably exaggerates differences between layers. The slab's free faces can set its gap. The melt's height is fixed by an assumed volume for each oxide, which the added thickness mostly repeats.", "note": "This is one small glass. Its step scatters from glass to glass by 0.6 to 1.2 V, depending on the layer, so only the mean of many is a prediction. A state's shares are as the DFT code divides it among the atoms, and another division would give other shares.", "zero_of_the_shifts": "The blank only adds HfO₂ to HfO₂, which should shift nothing, yet its vacuum step lies 0.26 ± 0.05 V from that of the stack with no layer, for an unknown cause. So the zero of these shifts is unsure by about that much, and those from the blank were mostly more negative than the measured ones.", "threshold_shift_of_all_cells_V": {"mean": -0.308, "standard_error": 0.065, "cells": 126, "mean_from_the_stack_with_no_layer": -0.053}, "r2SCAN": {"vacuum_step_hafnia_less_silica_eV": -1.171, "slab_gap_eV": 3.711, "highest_filled_state_shares": {"Si": 0.04, "O": 0.94, "Hf": 0.0, "Ca": 0.01, "Zr": 0.0}, "lowest_empty_state_shares": {"Si": 0.0, "O": 0.31, "Hf": 0.16, "Ca": 0.0, "Zr": 0.53}, "threshold_shift_V": -0.624, "largest_force_left_eV_per_angstrom": 0.064, "dopants": {"Ca": {"effective_coordination_number": 4.48, "oxygen_bond_angstrom": 2.314, "share_of_its_oxygens_on_Si": 0.7, "share_of_its_oxygens_on_Hf": 0.5}, "Zr": {"effective_coordination_number": 4.91, "oxygen_bond_angstrom": 2.061, "share_of_its_oxygens_on_Si": 0.27, "share_of_its_oxygens_on_Hf": 0.77}}, "Si_O_Si_bridges": 39, "oxygens_on_one_Si": 17, "O_O_bonds": 0}, "structure_from_the_learned_potentials": {"cell_angstrom": [10.5, 10.5, 29.0], "elements": "Si O O Si O O Si O O O O O O O O O O O Si Si O Si O O O O Si Si O O Si O O Si Si O Si O Si Si O O O O Si Si O O O O O O O Si Si O O O Si Si Si O O Si O O O Si O O O Si O O O O Hf O O O O Hf O O O O Hf O O O O O O Hf O Hf O O Hf O O O O Hf Hf Hf Hf Hf O Hf Hf Hf Hf O Hf Hf Hf O Hf O O O O Hf O Hf O O O O O O O O O O Hf O O Hf O Hf O O Ca O Zr O O Ca Zr O O Zr O O Zr O O O Zr O O O Zr O", "tags": "0010011010001101100100001001101110110010011110000110110111001001011101011112112111121122221212222122122211212111212211221112211122121222112221121111111111111111111111", "positions_angstrom": [[9.808, 4.388, 6.062], [6.827, 3.411, 7.855], [5.15, 8.676, 11.755], [0.954, 9.727, 6.509], [6.502, 7.398, 5.513], [5.016, 6.602, 9.895], [2.896, 4.469, 9.24], [2.878, 5.903, 8.417], [8.811, 7.632, 9.718], [0.759, 0.532, 5.523], [5.803, 4.938, 6.065], [9.678, 7.114, 7.517], [6.516, 4.544, 10.172], [5.634, 0.723, 17.367], [9.866, 4.404, 7.676], [3.441, 8.464, 9.46], [9.303, 8.916, 11.691], [4.779, 7.23, 7.35], [6.358, 0.833, 6.497], [9.782, 10.32, 11.008], [8.28, 4.0, 5.667], [10.03, 7.358, 5.954], [0.396, 3.266, 5.569], [7.738, 0.859, 7.396], [4.494, 2.93, 13.736], [0.888, 8.255, 5.828], [6.811, 3.658, 6.259], [8.9, 7.353, 11.291], [2.704, 7.576, 11.835], [4.859, 0.7, 7.213], [10.477, 3.485, 8.825], [7.429, 6.679, 11.505], [2.198, 2.015, 11.566], [3.263, 0.778, 7.647], [5.848, 3.365, 9.182], [2.539, 4.876, 10.785], [3.914, 7.117, 8.693], [10.159, 9.804, 7.531], [5.59, 9.53, 13.082], [6.037, 6.415, 6.708], [4.265, 3.652, 8.674], [6.391, 8.405, 16.117], [3.176, 10.136, 11.475], [1.565, 3.613, 8.785], [6.048, 5.896, 10.972], [0.844, 1.93, 6.374], [7.196, 6.24, 7.867], [6.655, 10.052, 5.516], [10.175, 5.834, 5.387], [0.82, 10.452, 10.545], [6.951, 8.811, 13.611], [2.39, 1.992, 6.937], [9.681, 3.144, 10.087], [2.283, 0.692, 10.67], [7.415, 8.677, 5.91], [8.86, 8.016, 15.185], [6.087, 2.041, 9.984], [2.976, 0.949, 9.225], [9.21, 0.554, 8.043], [8.287, 7.394, 8.285], [9.964, 0.987, 13.809], [6.299, 2.237, 5.652], [8.869, 8.301, 5.266], [3.655, 8.648, 11.108], [10.222, 1.77, 7.573], [4.51, 9.502, 14.29], [5.89, 0.616, 12.651], [5.832, 1.95, 13.588], [7.6, 8.695, 7.552], [8.976, 0.351, 9.656], [2.43, 9.941, 7.177], [7.288, 7.823, 14.888], [6.54, 0.122, 20.002], [1.3, 7.054, 14.403], [8.25, 9.869, 17.486], [6.234, 9.015, 23.723], [4.269, 2.269, 16.182], [2.768, 0.373, 19.891], [2.735, 9.018, 23.725], [4.112, 2.729, 18.247], [0.736, 0.222, 18.104], [2.276, 9.383, 18.136], [5.328, 5.46, 12.334], [4.48, 6.612, 21.72], [4.432, 5.696, 18.241], [2.721, 1.73, 15.027], [4.478, 2.614, 23.297], [9.732, 6.576, 23.682], [0.982, 9.337, 21.912], [2.732, 3.763, 23.734], [6.222, 2.705, 19.524], [6.23, 1.322, 23.668], [5.868, 1.316, 15.098], [2.732, 10.452, 22.191], [0.974, 1.366, 21.712], [6.234, 10.453, 22.195], [4.478, 1.362, 21.711], [0.794, 8.386, 17.113], [9.733, 10.456, 22.198], [9.734, 9.02, 23.729], [9.442, 0.177, 20.066], [4.483, 9.335, 21.906], [7.982, 1.366, 21.715], [4.484, 7.868, 23.301], [0.88, 6.607, 19.487], [5.96, 4.256, 18.217], [0.98, 2.614, 23.302], [5.776, 4.874, 14.176], [6.227, 3.763, 23.724], [8.142, 9.27, 19.286], [8.051, 6.197, 19.57], [0.21, 8.46, 15.283], [7.985, 7.869, 23.302], [6.178, 5.42, 20.107], [6.23, 5.203, 22.201], [2.731, 5.204, 22.207], [2.654, 4.273, 18.306], [1.471, 5.818, 17.697], [0.983, 7.87, 23.306], [9.73, 1.324, 23.672], [8.233, 2.145, 17.704], [2.432, 5.247, 20.085], [9.76, 2.77, 20.019], [9.732, 5.206, 22.208], [7.985, 6.614, 21.719], [4.669, 9.37, 16.272], [6.692, 7.832, 19.434], [7.674, 5.15, 17.976], [7.983, 4.088, 21.914], [7.986, 9.337, 21.909], [2.489, 7.886, 19.566], [2.732, 6.575, 23.678], [0.369, 10.25, 14.404], [2.728, 1.321, 23.662], [0.981, 4.09, 21.92], [6.235, 6.573, 23.672], [8.068, 1.947, 19.717], [3.244, 0.312, 17.007], [4.478, 4.086, 21.909], [7.98, 2.617, 23.301], [9.73, 3.765, 23.734], [4.751, 0.864, 19.208], [1.335, 2.824, 18.263], [0.978, 6.617, 21.724], [0.943, 1.597, 16.322], [0.388, 2.304, 13.959], [0.754, 1.489, 19.61], [2.053, 4.731, 13.646], [6.925, 3.094, 13.286], [7.836, 2.539, 11.202], [2.642, 6.119, 15.704], [3.272, 8.011, 16.591], [2.951, 4.101, 16.282], [1.598, 6.04, 12.21], [4.324, 6.024, 14.851], [4.503, 9.171, 18.652], [4.64, 7.242, 19.551], [9.449, 0.873, 12.235], [10.147, 6.438, 11.768], [9.831, 5.388, 20.114], [7.548, 0.88, 16.442], [7.087, 6.252, 14.591], [5.696, 3.789, 16.216], [9.471, 7.757, 19.313], [2.336, 2.781, 13.398], [8.743, 1.092, 14.849]]}, "structure_after_r2SCAN": {"cell_angstrom": [10.5, 10.5, 29.0], "elements": "Si O O Si O O Si O O O O O O O O O O O Si Si O Si O O O O Si Si O O Si O O Si Si O Si O Si Si O O O O Si Si O O O O O O O Si Si O O O Si Si Si O O Si O O O Si O O O Si O O O O Hf O O O O Hf O O O O Hf O O O O O O Hf O Hf O O Hf O O O O Hf Hf Hf Hf Hf O Hf Hf Hf Hf O Hf Hf Hf O Hf O O O O Hf O Hf O O O O O O O O O O Hf O O Hf O Hf O O Ca O Zr O O Ca Zr O O Zr O O Zr O O O Zr O O O Zr O", "tags": "0010011010001101100100001001101110110010011110000110110111001001011101011112112111121122221212222122122211212111212211221112211122121222112221121111111111111111111111", "positions_angstrom": [[9.808, 4.388, 6.062], [6.827, 3.411, 7.855], [5.072, 8.563, 11.688], [0.954, 9.727, 6.509], [6.502, 7.398, 5.513], [4.991, 6.564, 9.868], [2.892, 4.465, 9.231], [2.878, 5.903, 8.417], [8.812, 7.612, 9.716], [0.759, 0.532, 5.523], [5.803, 4.938, 6.065], [9.678, 7.114, 7.517], [6.514, 4.521, 10.152], [5.581, 0.468, 17.195], [9.866, 4.404, 7.676], [3.43, 8.476, 9.413], [9.252, 8.889, 11.684], [4.779, 7.23, 7.35], [6.358, 0.833, 6.497], [9.753, 10.26, 10.952], [8.28, 4.0, 5.667], [10.03, 7.358, 5.954], [0.396, 3.266, 5.569], [7.738, 0.859, 7.396], [4.395, 2.758, 13.546], [0.888, 8.255, 5.828], [6.811, 3.658, 6.259], [8.834, 7.327, 11.288], [2.575, 7.565, 11.714], [4.859, 0.7, 7.213], [10.489, 3.468, 8.803], [7.357, 6.674, 11.469], [2.032, 1.963, 11.494], [3.263, 0.778, 7.647], [5.837, 3.351, 9.171], [2.504, 4.828, 10.774], [3.914, 7.117, 8.693], [10.159, 9.804, 7.531], [5.553, 9.403, 12.999], [6.037, 6.415, 6.708], [4.265, 3.652, 8.674], [6.331, 8.14, 15.989], [3.137, 10.122, 11.46], [1.571, 3.608, 8.739], [6.001, 5.858, 10.95], [0.844, 1.93, 6.374], [7.196, 6.24, 7.867], [6.655, 10.052, 5.516], [10.175, 5.834, 5.387], [0.789, 10.337, 10.464], [6.908, 8.668, 13.515], [2.39, 1.992, 6.937], [9.703, 3.117, 10.068], [2.219, 0.636, 10.628], [7.415, 8.677, 5.91], [8.831, 7.827, 14.992], [6.069, 2.014, 9.955], [2.958, 0.938, 9.221], [9.21, 0.554, 8.043], [8.287, 7.394, 8.285], [9.909, 0.932, 13.689], [6.299, 2.237, 5.652], [8.869, 8.301, 5.266], [3.579, 8.627, 11.06], [10.222, 1.77, 7.573], [4.479, 9.368, 14.206], [5.867, 0.464, 12.519], [5.754, 1.812, 13.424], [7.6, 8.695, 7.552], [8.934, 0.316, 9.632], [2.43, 9.941, 7.177], [7.251, 7.631, 14.752], [6.416, -0.155, 19.777], [1.274, 6.989, 14.193], [8.153, 9.664, 17.272], [6.098, 8.719, 23.49], [4.146, 2.016, 16.001], [2.621, 0.1, 19.681], [2.599, 8.722, 23.492], [4.001, 2.504, 18.061], [0.632, 0.031, 17.835], [2.159, 9.16, 17.929], [5.255, 5.378, 12.277], [4.344, 6.316, 21.488], [4.301, 5.46, 18.017], [2.611, 1.488, 14.843], [4.342, 2.319, 23.064], [9.596, 6.28, 23.449], [0.846, 9.041, 21.679], [2.596, 3.467, 23.502], [6.098, 2.438, 19.332], [6.093, 1.026, 23.435], [5.79, 1.182, 14.931], [2.596, 10.156, 21.959], [0.838, 1.071, 21.479], [6.098, 10.157, 21.962], [4.342, 1.066, 21.478], [0.684, 8.174, 16.892], [9.597, 10.161, 21.965], [9.598, 8.724, 23.497], [9.326, -0.119, 19.83], [4.347, 9.039, 21.673], [7.846, 1.07, 21.483], [4.348, 7.573, 23.069], [0.74, 6.353, 19.267], [5.834, 4.005, 18.036], [0.843, 2.319, 23.069], [5.708, 4.711, 14.096], [6.091, 3.467, 23.492], [8.005, 8.999, 19.043], [7.925, 5.934, 19.34], [0.155, 8.363, 15.07], [7.849, 7.573, 23.07], [6.045, 5.15, 19.879], [6.094, 4.907, 21.968], [2.595, 4.908, 21.974], [2.542, 4.036, 18.099], [1.355, 5.578, 17.476], [0.847, 7.575, 23.074], [9.594, 1.028, 23.44], [8.139, 1.952, 17.495], [2.313, 4.991, 19.867], [9.61, 2.477, 19.832], [9.596, 4.91, 21.975], [7.849, 6.319, 21.487], [4.617, 9.109, 16.176], [6.559, 7.558, 19.193], [7.545, 4.889, 17.752], [7.847, 3.793, 21.682], [7.85, 9.042, 21.677], [2.338, 7.643, 19.346], [2.596, 6.28, 23.445], [0.306, 10.172, 14.218], [2.592, 1.025, 23.43], [0.845, 3.794, 21.687], [6.099, 6.277, 23.44], [7.932, 1.653, 19.49], [3.219, 0.118, 16.894], [4.341, 3.79, 21.677], [7.844, 2.321, 23.069], [9.593, 3.47, 23.501], [4.615, 0.616, 18.994], [1.21, 2.621, 18.123], [0.842, 6.322, 21.491], [0.799, 1.534, 16.158], [0.291, 2.268, 13.893], [0.612, 1.225, 19.399], [1.967, 4.665, 13.604], [6.838, 2.974, 13.17], [7.839, 2.508, 11.137], [2.506, 5.898, 15.522], [3.154, 7.817, 16.423], [2.801, 3.824, 16.068], [1.516, 6.014, 12.17], [4.245, 5.83, 14.796], [4.388, 8.913, 18.47], [4.502, 6.977, 19.345], [9.427, 0.865, 12.117], [10.059, 6.385, 11.759], [9.699, 5.122, 19.878], [7.451, 0.696, 16.246], [7.049, 6.062, 14.451], [5.566, 3.58, 16.036], [9.342, 7.489, 19.067], [2.253, 2.705, 13.319], [8.66, 0.981, 14.685]]}, "run_times": ["melt and quench of 2 cells with the learned potential PET-MAD, 64 runs (166 atoms): 1,982 to 6,646 s each on 4 vCPUs (AMD EPYC, Intel Xeon).", "r²SCAN relaxation, 126 runs (166 atoms): 110 to 870 s each on 16 vCPUs (AMD EPYC, Intel Xeon).", "HSE06 single point, 4 runs (166 atoms): 451 to 991 s each on 16 vCPUs (AMD EPYC, Intel Xeon)."]}